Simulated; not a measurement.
{"material": "amorphous SiO₂/largely crystalline HfO₂ with an oxide layer of 75% In and 25% Ti", "family": "dipole layers between amorphous silica and largely crystalline hafnia", "design": {"dopant": "In", "codopant": "Ti", "share": 25}, "added_cations_1e14_per_cm2": {"In": 5.44, "Ti": 1.81}, "method": "Learned potentials made this structure. NEP89 quenched the two films, and PET-MAD relaxed them, and then, with every mass set to 25 u, melted the middle of the stack at 5000 K, held it at 3200 K for 4.5 ps, cooled it to 1400 K in 9 ps and then to 100 K, and relaxed it. r²SCAN at 500 eV (PAW, Γ point, dipole correction) then relaxed it for up to 12 steps, towards 0.12 eV/Å. Atoms tagged 0 stayed where the potentials put them, and those tagged 2 moved as one body. The undoped stacks' and crystalline oxides' values were calculated beforehand in the DFT code, with the same PAW files. A threshold shift is the vacuum step of a blank, which is the same stack with a layer of HfO₂, less this stack's.", "check_against_measurements": "This method missed its check: for six elements, differences between mean shifts were 0.32 V off, where 0.25 was allowed and predicting no change gives 0.44. That supports a large change's direction, and not its size. The other quantities are unchecked. No measured shift was compared for In. Measured with Ti alone, in other stacks: about +0.25 V for 1 nm of its oxide (Maeng et al., Applied Physics Letters 96, 082905, 2010).", "limits": "There is no silicon channel, gate metal or fixed charge, and the layer was put at the interface by hand. The potentials have no explicit long-range electrostatics. PET-MAD's energies favour large dipoles more than r²SCAN's do, so it probably exaggerates differences between layers. The slab's free faces can set its gap. The melt's height is fixed by an assumed volume for each oxide, which the added thickness mostly repeats.", "note": "This is one small glass. Its step scatters from glass to glass by 0.6 to 1.2 V, depending on the layer, so only the mean of many is a prediction. A state's shares are as the DFT code divides it among the atoms, and another division would give other shares.", "zero_of_the_shifts": "The blank only adds HfO₂ to HfO₂, which should shift nothing, yet its vacuum step lies 0.26 ± 0.05 V from that of the stack with no layer, for an unknown cause. So the zero of these shifts is unsure by about that much, and those from the blank were mostly more negative than the measured ones. This layer's mean shift is negative from the blank and positive from the stack with no layer, so the calculation doesn't show which way it moves a threshold.", "threshold_shift_of_all_cells_V": {"mean": -0.043, "standard_error": 0.065, "cells": 127, "mean_from_the_stack_with_no_layer": 0.22}, "r2SCAN": {"vacuum_step_hafnia_less_silica_eV": -1.55, "slab_gap_eV": 3.462, "highest_filled_state_shares": {"O": 0.96, "Si": 0.02, "Hf": 0.0, "In": 0.02, "Ti": 0.0}, "lowest_empty_state_shares": {"O": 0.36, "Si": 0.01, "Hf": 0.06, "In": 0.15, "Ti": 0.42}, "threshold_shift_V": -0.146, "largest_force_left_eV_per_angstrom": 0.107, "dopants": {"In": {"effective_coordination_number": 4.43, "oxygen_bond_angstrom": 2.098, "share_of_its_oxygens_on_Si": 0.39, "share_of_its_oxygens_on_Hf": 0.57}, "Ti": {"effective_coordination_number": 4.21, "oxygen_bond_angstrom": 1.848, "share_of_its_oxygens_on_Si": 0.33, "share_of_its_oxygens_on_Hf": 0.44}}, "Si_O_Si_bridges": 40, "oxygens_on_one_Si": 16, "O_O_bonds": 0}, "structure_from_the_learned_potentials": {"cell_angstrom": [10.5, 10.5, 29.0], "elements": "O O O O O Si Si O O O O O O O Si O O Si O O O Si Si Si Si O O Si O O O Si O Si O O O O O O O Si O O O Si O Si O O Si Si O O Si O Si O O Si Si O O O Si O Si O O Si O Si O O O O Hf Hf O Hf Hf O O O O O O O O Hf O O Hf Hf O Hf O Hf Hf O O O Hf O Hf Hf O Hf O Hf O O O O Hf O Hf Hf O Hf O Hf O Hf O O O O O O O O O O O O O O O Hf Hf Hf O O O In O In O O O O In O Ti O In O In O In Ti O O O", "tags": "000100001100000111100001011101001111100100100110101111101101001110011110211212212211111222212122211111211222112122121222111211122212112221212112111111111111111111111", "positions_angstrom": [[8.595, 2.858, 5.198], [7.49, 2.323, 7.508], [4.572, 2.184, 7.792], [5.166, 5.811, 11.284], [8.938, 7.068, 8.449], [7.246, 3.088, 6.099], [4.482, 1.883, 6.203], [7.182, 4.684, 6.382], [7.561, 0.224, 11.944], [3.95, 0.522, 9.766], [0.291, 10.341, 7.862], [3.583, 8.041, 5.746], [9.866, 8.601, 6.156], [5.073, 6.066, 6.31], [10.054, 2.414, 5.8], [0.231, 2.173, 11.343], [3.25, 4.043, 12.292], [4.849, 1.856, 9.407], [4.489, 3.268, 10.136], [5.875, 2.416, 5.519], [7.478, 7.368, 6.348], [3.532, 6.531, 6.35], [8.811, 2.454, 8.43], [5.339, 7.47, 11.145], [6.568, 6.095, 6.885], [9.034, 3.605, 9.519], [1.974, 9.346, 10.457], [2.873, 2.28, 15.148], [2.935, 6.519, 7.871], [3.049, 5.314, 10.152], [10.207, 0.818, 5.462], [3.209, 9.513, 6.334], [5.76, 2.159, 12.578], [0.572, 8.894, 11.187], [0.194, 9.554, 12.637], [9.622, 10.008, 15.526], [8.97, 1.124, 9.327], [2.65, 5.409, 5.536], [6.499, 6.269, 8.506], [6.337, 1.593, 10.045], [4.184, 0.282, 5.958], [2.167, 3.931, 6.077], [0.773, 5.692, 9.236], [8.343, 9.506, 7.975], [10.048, 2.59, 7.41], [7.718, 6.759, 9.534], [2.189, 1.692, 13.803], [9.527, 10.202, 8.872], [8.727, 5.997, 10.543], [0.786, 3.398, 5.374], [4.13, 4.557, 11.055], [8.089, 4.256, 16.339], [9.886, 9.328, 10.161], [4.336, 8.308, 10.148], [10.372, 5.95, 10.556], [2.064, 4.099, 7.712], [3.352, 9.49, 9.572], [6.754, 4.05, 15.481], [1.741, 9.798, 5.738], [9.532, 3.218, 11.034], [8.673, 8.107, 7.18], [3.147, 9.31, 7.936], [0.46, 7.257, 11.326], [5.216, 8.089, 12.641], [4.351, 7.952, 14.033], [3.262, 2.797, 5.673], [2.335, 5.307, 8.782], [6.848, 7.697, 10.542], [4.153, 1.236, 15.424], [6.946, 1.675, 11.592], [8.927, 5.626, 15.844], [0.245, 10.005, 6.272], [4.044, 2.657, 23.735], [4.745, 2.643, 20.04], [1.798, 2.53, 16.301], [1.602, 2.656, 23.796], [8.962, 0.95, 19.645], [2.751, 4.406, 23.37], [9.252, 7.906, 21.781], [8.965, 7.783, 16.065], [0.163, 6.155, 22.271], [9.292, 9.661, 23.732], [7.643, 7.878, 17.811], [2.251, 4.063, 18.766], [2.713, 6.177, 19.959], [4.731, 0.11, 17.849], [7.633, 0.509, 17.707], [9.292, 2.66, 23.734], [6.85, 2.658, 23.789], [2.75, 0.906, 23.369], [6.531, 0.908, 21.971], [10.445, 6.246, 20.136], [7.997, 4.407, 23.363], [3.935, 4.482, 19.662], [1.602, 9.654, 23.794], [0.165, 2.658, 22.266], [9.254, 0.914, 21.778], [0.914, 2.7, 18.088], [3.871, 0.792, 19.686], [7.885, 9.603, 19.846], [10.219, 7.715, 17.913], [5.158, 7.889, 18.197], [2.751, 7.904, 23.372], [10.316, 4.505, 18.154], [1.525, 3.108, 12.57], [5.413, 6.158, 22.261], [6.527, 4.408, 21.972], [7.998, 7.907, 23.364], [5.248, 6.123, 20.149], [6.432, 9.516, 18.464], [4.004, 0.908, 21.784], [2.112, 9.922, 16.275], [6.851, 6.158, 23.787], [4.044, 9.66, 23.741], [9.126, 7.888, 19.638], [4.002, 7.912, 21.784], [1.264, 6.11, 18.513], [8.0, 0.908, 23.361], [1.279, 0.907, 21.98], [0.166, 9.655, 22.265], [7.898, 6.188, 19.859], [8.945, 4.326, 19.641], [2.713, 9.649, 20.004], [5.413, 2.658, 22.262], [7.918, 2.618, 19.687], [2.229, 1.282, 18.721], [10.431, 2.615, 20.059], [1.277, 4.408, 21.984], [1.604, 6.155, 23.802], [4.047, 6.158, 23.738], [10.386, 9.617, 20.053], [6.852, 9.658, 23.789], [7.459, 1.045, 14.982], [7.63, 4.683, 17.864], [9.248, 4.414, 21.779], [4.0, 4.412, 21.782], [9.292, 6.157, 23.743], [4.818, 5.04, 17.861], [1.279, 7.902, 21.983], [3.7, 7.937, 19.678], [5.413, 9.659, 22.266], [6.401, 6.237, 18.484], [5.259, 9.687, 20.139], [6.529, 7.909, 21.972], [10.45, 4.572, 11.487], [1.151, 9.261, 14.453], [1.923, 5.664, 16.564], [1.226, 9.764, 18.384], [4.866, 9.07, 15.182], [4.662, 6.52, 14.678], [0.629, 3.966, 14.001], [2.811, 8.302, 13.754], [3.889, 5.297, 16.02], [10.174, 0.929, 17.931], [8.721, 1.015, 16.326], [9.018, 2.894, 16.363], [8.191, 9.931, 13.636], [2.28, 7.901, 18.217], [0.469, 5.52, 15.14], [8.156, 2.807, 11.771], [5.867, 2.487, 14.545], [3.919, 10.129, 16.244], [0.125, 7.52, 14.994], [3.886, 3.553, 14.949], [7.741, 8.276, 14.678]]}, "structure_after_r2SCAN": {"cell_angstrom": [10.5, 10.5, 29.0], "elements": "O O O O O Si Si O O O O O O O Si O O Si O O O Si Si Si Si O O Si O O O Si O Si O O O O O O O Si O O O Si O Si O O Si Si O O Si O Si O O Si Si O O O Si O Si O O Si O Si O O O O Hf Hf O Hf Hf O O O O O O O O Hf O O Hf Hf O Hf O Hf Hf O O O Hf O Hf Hf O Hf O Hf O O O O Hf O Hf Hf O Hf O Hf O Hf O O O O O O O O O O O O O O O Hf Hf Hf O O O In O In O O O O In O Ti O In O In O In Ti O O O", "tags": "000100001100000111100001011101001111100100100110101111101101001110011110211212212211111222212122211111211222112122121222111211122212112221212112111111111111111111111", "positions_angstrom": [[8.595, 2.858, 5.198], [7.49, 2.323, 7.508], [4.572, 2.184, 7.792], [5.23, 5.839, 11.137], [8.938, 7.068, 8.449], [7.246, 3.088, 6.099], [4.482, 1.883, 6.203], [7.182, 4.684, 6.382], [7.741, -0.006, 11.717], [3.971, 0.535, 9.768], [0.291, 10.341, 7.862], [3.583, 8.041, 5.746], [9.866, 8.601, 6.156], [5.073, 6.066, 6.31], [10.054, 2.414, 5.8], [0.424, 2.148, 11.182], [3.432, 4.024, 12.303], [4.923, 1.83, 9.384], [4.668, 3.25, 10.143], [5.875, 2.416, 5.519], [7.478, 7.368, 6.348], [3.532, 6.531, 6.35], [8.811, 2.454, 8.43], [5.444, 7.491, 11.048], [6.568, 6.095, 6.885], [9.065, 3.592, 9.529], [2.025, 9.324, 10.446], [3.391, 1.957, 14.921], [2.935, 6.519, 7.871], [3.044, 5.164, 10.145], [10.207, 0.818, 5.462], [3.209, 9.513, 6.334], [5.964, 1.862, 12.51], [0.626, 8.844, 11.131], [0.288, 9.474, 12.627], [10.172, 9.65, 15.55], [8.986, 1.123, 9.326], [2.65, 5.409, 5.536], [6.499, 6.269, 8.506], [6.421, 1.483, 9.947], [4.184, 0.282, 5.958], [2.167, 3.931, 6.077], [0.783, 5.69, 9.243], [8.343, 9.506, 7.975], [10.048, 2.59, 7.41], [7.746, 6.732, 9.511], [2.63, 1.467, 13.574], [9.527, 10.202, 8.872], [8.734, 5.969, 10.538], [0.786, 3.398, 5.374], [4.236, 4.547, 11.015], [8.607, 3.938, 16.183], [9.931, 9.313, 10.144], [4.395, 8.337, 10.121], [10.378, 5.9, 10.57], [2.064, 4.099, 7.712], [3.394, 9.504, 9.556], [7.254, 3.75, 15.336], [1.741, 9.798, 5.738], [9.657, 3.15, 11.004], [8.673, 8.107, 7.18], [3.147, 9.31, 7.936], [0.482, 7.224, 11.308], [5.494, 8.041, 12.562], [4.614, 7.757, 13.903], [3.262, 2.797, 5.673], [2.335, 5.307, 8.782], [6.933, 7.761, 10.448], [4.608, 0.84, 15.17], [7.117, 1.455, 11.458], [9.395, 5.334, 15.716], [0.245, 10.005, 6.272], [4.663, 2.316, 23.56], [5.34, 2.303, 19.863], [2.335, 2.179, 16.102], [2.222, 2.315, 23.621], [9.543, 0.635, 19.495], [3.371, 4.065, 23.195], [9.871, 7.564, 21.606], [9.471, 7.532, 15.878], [0.782, 5.814, 22.096], [9.912, 9.32, 23.557], [8.206, 7.554, 17.622], [2.852, 3.731, 18.576], [3.32, 5.818, 19.8], [5.299, -0.193, 17.677], [8.146, 0.228, 17.528], [9.911, 2.319, 23.559], [7.47, 2.317, 23.614], [3.37, 0.564, 23.194], [7.151, 0.567, 21.796], [11.045, 5.906, 19.959], [8.617, 4.066, 23.188], [4.539, 4.137, 19.476], [2.221, 9.313, 23.619], [0.784, 2.316, 22.09], [9.874, 0.573, 21.603], [1.503, 2.363, 17.914], [4.456, 0.461, 19.514], [8.482, 9.273, 19.638], [10.804, 7.413, 17.75], [5.746, 7.556, 18.054], [3.37, 7.563, 23.196], [10.891, 4.165, 17.972], [1.809, 2.885, 12.452], [6.032, 5.817, 22.086], [7.146, 4.067, 21.797], [8.618, 7.566, 23.188], [5.864, 5.758, 19.973], [7.001, 9.195, 18.282], [4.623, 0.567, 21.609], [2.564, 9.632, 16.199], [7.47, 5.817, 23.612], [4.664, 9.319, 23.566], [9.715, 7.555, 19.466], [4.622, 7.571, 21.61], [1.868, 5.757, 18.353], [8.62, 0.567, 23.186], [1.899, 0.566, 21.805], [0.786, 9.314, 22.09], [8.498, 5.866, 19.678], [9.539, 3.994, 19.473], [3.309, 9.306, 19.82], [6.033, 2.316, 22.088], [8.501, 2.291, 19.563], [2.809, 0.96, 18.57], [11.025, 2.294, 19.891], [1.897, 4.067, 21.809], [2.223, 5.814, 23.627], [4.666, 5.817, 23.563], [10.982, 9.286, 19.9], [7.471, 9.317, 23.614], [8.034, 0.706, 14.768], [8.177, 4.302, 17.73], [9.868, 4.072, 21.604], [4.619, 4.07, 21.606], [9.912, 5.816, 23.568], [5.385, 4.741, 17.662], [1.899, 7.561, 21.808], [4.291, 7.586, 19.516], [6.032, 9.317, 22.091], [6.993, 5.905, 18.31], [5.861, 9.368, 19.964], [7.148, 7.568, 21.798], [10.47, 4.536, 11.502], [1.467, 9.062, 14.389], [2.443, 5.313, 16.392], [1.78, 9.396, 18.231], [5.252, 8.649, 15.162], [4.769, 6.23, 14.339], [0.872, 3.609, 13.902], [3.14, 8.306, 13.585], [4.419, 4.976, 15.834], [10.71, 0.646, 17.783], [9.26, 0.7, 16.18], [9.529, 2.579, 16.18], [8.572, 9.659, 13.31], [2.886, 7.536, 18.054], [0.937, 5.198, 15.033], [8.323, 2.591, 11.735], [6.41, 2.148, 14.426], [4.364, 9.825, 16.141], [0.61, 7.191, 14.795], [4.441, 3.203, 14.815], [8.26, 8.065, 14.496]]}, "run_times": ["melt and quench of 2 cells with the learned potential PET-MAD, 64 runs (165 atoms): 2,012 to 5,506 s each on 4 vCPUs (AMD EPYC, Intel Xeon).", "r²SCAN relaxation, 127 runs (165 atoms): 102 to 1,129 s each on 16 vCPUs (AMD EPYC, Intel Xeon).", "HSE06 single point, 4 runs (165 atoms): 474 to 1,427 s each on 16 vCPUs (AMD EPYC, Intel Xeon)."]}